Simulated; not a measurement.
{"material": "amorphous Al₅₅Si₂₉Na₁₆ oxide", "nominal_atomic_percent": {"Al": 22.13, "Na": 6.44, "O": 59.76, "Si": 11.67}, "how_its_cells_were_made": "The learned potential PET-MAD-S 1.6 cooled 6 melts of about 102 atoms (starting temperature 3700 to 4300 K) at 81 to 94 K/ps, with its pressure corrected to DFT's, to 45% of their starting temperature, and then to 300 K in a few ps. VASP, in r²SCAN+rVV10 without spin, then relaxed each glass's atoms and volume at 0 K. Springs kept the hot anions from pairing. So fast a quench leaves more disorder than a real glass has, and the composition may really crystallise or unmix.", "cell": "Number 1 of 6. One cell's values scatter about the glass's.", "atoms_in_the_cell": {"Al": 22, "Na": 6, "O": 60, "Si": 12}, "structure": {"method": "A learned potential's quench, last relaxed in r²SCAN+rVV10 by our DFT code.", "cubic_cell_side_angstrom": 10.79, "positions_angstrom": {"Al": [[10.57, 1.7, 5.48], [4.78, 0.78, 9.25], [10.41, 4.93, 4.53], [0.21, 6.17, 7.38], [8.53, 10.24, 0.16], [0.22, 3.34, 0.73], [8.76, 4.8, 10.59], [0.85, 2.3, 3.14], [5.95, 9.48, 7.63], [0.76, 10.16, 6.91], [8.38, 6.18, 5.72], [4.39, 6.25, 3.91], [7.81, 6.75, 8.48], [3.55, 9.37, 5.19], [5.47, 6.96, 6.71], [3.49, 0.82, 3.36], [4.69, 3.74, 10.42], [9.38, 1.0, 2.65], [6.42, 2.4, 2.69], [3.62, 8.7, 2.02], [3.12, 3.59, 4.8], [2.85, 4.43, 1.83]], "Na": [[0.81, 9.83, 2.24], [1.12, 3.02, 8.5], [7.88, 8.7, 2.82], [9.15, 0.65, 8.06], [2.82, 8.4, 7.85], [6.22, 4.07, 5.82]], "O": [[7.53, 10.01, 7.12], [9.99, 9.73, 6.26], [5.64, 6.25, 5.09], [5.5, 9.91, 9.39], [7.93, 10.29, 4.66], [9.93, 5.4, 6.2], [3.74, 4.35, 9.14], [1.49, 5.28, 8.2], [2.2, 8.33, 1.13], [4.01, 6.3, 7.42], [5.54, 7.52, 10.76], [7.99, 0.83, 9.96], [4.87, 8.75, 6.35], [3.73, 4.66, 3.38], [0.58, 1.16, 6.93], [8.7, 4.63, 1.57], [10.24, 2.24, 1.86], [8.25, 7.88, 5.44], [9.32, 9.28, 9.76], [3.11, 7.33, 4.57], [7.06, 2.21, 1.14], [8.88, 1.69, 5.96], [4.21, 2.87, 6.0], [10.41, 4.38, 10.32], [4.57, 7.13, 2.32], [4.94, 1.66, 2.95], [6.63, 4.04, 3.29], [7.34, 5.75, 7.04], [4.6, 9.72, 1.05], [8.66, 5.43, 4.08], [2.87, 6.99, 9.58], [0.01, 3.24, 4.56], [0.4, 7.4, 10.37], [6.97, 6.46, 2.19], [1.3, 3.72, 2.14], [7.13, 9.39, 0.71], [2.29, 4.92, 5.53], [6.45, 7.8, 8.04], [2.28, 5.74, 0.91], [4.97, 0.62, 7.51], [3.52, 3.06, 0.79], [4.17, 0.33, 5.08], [10.7, 0.83, 3.89], [3.28, 9.71, 3.41], [9.35, 10.37, 1.69], [5.28, 4.99, 0.71], [1.22, 2.22, 10.59], [0.77, 9.24, 8.45], [7.91, 1.64, 3.48], [9.73, 7.2, 8.21], [7.88, 3.51, 9.74], [2.4, 2.15, 4.09], [6.38, 1.67, 5.59], [2.19, 9.7, 6.14], [1.2, 7.19, 6.39], [7.95, 6.22, 10.07], [5.64, 2.26, 9.8], [2.29, 0.95, 1.89], [0.68, 6.18, 3.97], [3.32, 0.86, 10.08]], "Si": [[4.84, 1.39, 6.06], [1.91, 7.08, 0.13], [5.66, 6.47, 1.18], [8.48, 9.38, 5.95], [3.04, 5.68, 8.55], [7.73, 5.08, 2.73], [7.76, 1.09, 5.01], [5.71, 9.14, 0.07], [1.82, 6.44, 5.12], [2.57, 1.68, 0.45], [7.26, 2.21, 10.36], [10.47, 8.34, 9.24]]}}, "density": {"method": "The volume that VASP's r²SCAN+rVV10 gave after the learned potential's quench.", "known_error": "It was 4% from the measured density (root mean square) in 45 oxide glasses and dense films.", "g_per_cm3": 2.68}, "thermal_conductivity": {"method": "Calculated by the harmonic theory of Allen and Feldman, in r²SCAN+rVV10 without spin, by our plane-wave PAW DFT code. That relaxed the cell's atoms again at its volume, to 0.003 eV/Å, and found its force constants by perturbation theory, at 500 eV and Γ. They were interpolated to 4×4×4 wavevectors, with the long-ranged forces of the Born charges. A mode's diffusivity sums its couplings to the others by the heat flux, and we gave that sum's delta function a Gaussian's standard deviation of 1.4 meV, which is four spacings of the lower half of the modes. The modes have Bose–Einstein statistics, and the structure is frozen at every temperature. Anharmonicity, the long free paths of sound waves, any electrons' heat and a film's interfaces are left out.", "known_error": "It usually reads low, and it failed its check on films. For about 55 bulk oxide glasses at room temperature, it gave a median 0.8 of the measured value, and 0.65 to 1.1 for eight in ten. About a quarter of those were measured as diffusivities, which we multiplied by our own heat capacities. For 19 oxide and nitride films the median was 0.8 too, but that range was 0.5 to 1.6, and it predicted the changes between one laboratory's films no better than assuming none. In–Zn and In–Ga–Zn oxides read 0.45 to 0.75, and no oxide of Hf or Zr could be checked. Other temperatures are nearly unchecked, and the cold values can be much lower still, as Si₃N₄'s was at 100 K.", "at_300_k_w_per_m_k": 1.02, "along_x_y_and_z_at_300_k_w_per_m_k": [1.09, 0.997, 0.98], "by_temperature_w_per_m_k": {"100 K": 0.463, "150 K": 0.676, "200 K": 0.83, "250 K": 0.941, "300 K": 1.02, "400 K": 1.13, "500 K": 1.19, "600 K": 1.23}}, "dielectric_response": {"method": "Perturbation theory in r²SCAN+rVV10 by our DFT code, on a shifted 2×2×2 mesh, with the ions' part from the harmonic modes at Γ. One soft mode can dominate that part in a cell.", "known_error": "These weren't themselves checked against measurements. In 356 oxide cells both constants were a median 2% above those of a method in VASP, whose static constant erred by about 25% against measured oxides. That one was 1.6 to 1.8 times too high for five of nine films with much La or Zr, and only 0.4 to 0.6 of the four highest measured constants, those of Nb₂O₅, SrTa₂O₆, LaLuO₃ and a bismuth borate.", "electronic_dielectric_constant": 2.47, "static_dielectric_constant": 6.8, "mean_born_charges_e": {"Al": 2.66, "Na": 1.1, "O": -1.7, "Si": 3.08}}, "run_times": ["r²SCAN+rVV10 relaxation, perturbation theory with a field and Allen–Feldman sums in our DFT code (100 atoms): 337 s on 16 vCPUs (AMD EPYC)."]}